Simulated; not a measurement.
{"formula": "YVF7", "space_group": "P2_1/c", "property": "pair of antisites", "of": {"defect": "V and Y on each other's sites", "charge": 0}, "method": {"name": "r²SCAN+U (U = 1 eV on V) supercell, relaxed in a fixed cell", "program": "dft", "known_error": "It wasn't checked against measurement; in our tests larger cells changed it by up to 0.52 eV, and may change it by more where the two atoms aren't neighbours or leave their sites."}, "notes": ["Two nearby atoms of unlike elements, from among V and Y, were exchanged in a ferromagnetic supercell of 72 atoms that repeats every 10.3 Å, and all atoms were relaxed in the fixed cell.", "Only the neutral defect was calculated, though in a crystal with a gap a charged one may cost less.", "The remaining notes are on the crystal's structure and ground state.", "In our tests on five chlorides and bromides, the gap in r²SCAN with a U was up to 1.5 eV too narrow. We have tested no fluoride, whose gap may be several eV too narrow.", "r²SCAN+U can choose the wrong magnetic order, or give one to a crystal that really has none.", "A U can give moments to a compound with one d electron that really has none, as it does the metal SrVO₃, and VO₂, whose ions really pair."], "caution": "Some of these results are doubtful; see the notes after them.", "structure": {"cell": {"a": 8.703, "b": 5.419, "c": 11.654, "beta": 117.06}, "sites": [["Y", "4e", 0.1919, 0.2412, 0.2693], ["V", "4e", 0.2734, 0.7468, 0.0448], ["F", "4e", 0.0308, 0.589, 0.7291], ["F", "4e", 0.0435, 0.7411, 0.9533], ["F", "4e", 0.2527, 0.5472, 0.1691], ["F", "4e", 0.2684, 0.0242, 0.1374], ["F", "4e", 0.2858, 0.038, 0.4568], ["F", "4e", 0.2937, 0.5523, 0.4232], ["F", "4e", 0.4945, 0.2347, 0.3616]], "relaxed_in": "r²SCAN+U (U = 1 eV on V)", "starting_structure": "a guess, made by putting other elements into another crystal's structure, and relaxing or resizing it with learned potentials"}, "values": {"energy_to_exchange_two_nearby_atoms_eV": 2.01}, "ground_state": {"method": "r²SCAN+U", "program": "dft", "energy_above_hull_meV_per_atom": 0, "magnetic_order": "ferromagnetic", "kind_of_order_is_decided_in_this_method": false}, "notes_on_the_results": {"notes": ["The cheapest pair is V–Y (4.14 Å), whose exchange takes 2.01 eV.", "The mean distance to the atoms that were nearest to each site goes from 1.85 to 2.17 Å with Y on V's site (6 F, which end at 2.12 to 2.38 Å) and from 2.25 to 2.23 Å with V on Y's site (7 F, which end at 1.76 to 3.19 Å). Those atoms are each site's nearest before the swap, and needn't be so afterwards. The distances that shorten by 0.4 Å or more, to under 3.6 Å, are 1 F–V from 2.35 to 1.80 Å, 1 F–V from 2.47 to 1.91 Å, 1 F–Y from 3.97 to 3.55 Å, 1 F–F from 3.27 to 2.63 Å, 1 F–F from 4.01 to 2.79 Å, 1 F–F from 3.25 to 2.80 Å and 2 more, which may include new bonds. In all, 1 V and 2 F move by 0.7 to 0.9 Å.", "The exchanged atoms' moments: V +0.8 μB, against +0.8 on its own site. Each is counted in a sphere whose size follows the atom's shortest bond, so part of a change can come from that. The crystal's gap in r²SCAN+U is 1.41 eV, and the swap leaves 3.0 empty states in it, about 1.0 eV above the valence band. Further empty levels lie down to about 0.3 eV under the conduction band, and its filled levels lie up to about 0.3 eV above the valence band.", "With a U, electrons can settle in several states. Those beside the swap weren't fully searched, and no start moved an electron between atoms, so a lower state may have been missed.", "A learned potential (PET-OMat) gave DFT its first guesses. It also pushed the atoms around this pair to look for other minima, and the lowest that it reached in that way led DFT to a higher form. Also relaxed: V–Y (3.97 Å), 0.01 eV higher; V–Y (4.07 Å), 0.12 eV higher; V–Y (4.04 Å), 0.19 eV higher; V–Y (4.14 Å) from a pushed guess, 0.33 eV higher; V–Y (4.03 Å), 0.45 eV higher; V–Y (4.05 Å), 0.62 eV higher.", "The remaining notes are on the crystal's structure and ground state.", "The magnetic order is undecided, since the lowest states are too close to rank with confidence.", "The gap depends on the order: in r²SCAN+U and on the same k-points, another state, with opposed spins and no net moment, has a gap that is 0.11 eV wider."]}, "run_times": {"this_property": ["The learned potential PET-OMat, relaxations of a supercell with an antisite pair (72 atoms, 6 defect positions): 4.9 min on 16 vCPUs (AMD EPYC).", "r²SCAN+U relaxation in a fixed cell, 9 runs (72 atoms, 9 k-points, spin-polarised): from 1.9 min (6 steps) to 5.8 min (12 steps) on 16 vCPUs (AMD EPYC), summing to 38 min.", "r²SCAN+U single point, 16 runs (spin-polarised): from 12 s (36 atoms, 18 k-points) to 2.4 min (72 atoms, 9 k-points) on 16 vCPUs, summing to 20 min.", "Together these used 17 vCPU-hours.", "Its runs, timed or not, include those on the perfect crystal."]}}